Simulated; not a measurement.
{"formula": "C6N2Se2S2Cl2", "space_group": "P2_1/c", "property": "refractive index and optical absorption", "method": {"name": "r²SCAN+rVV10 by independent particles, moved to HSE06's gap, without excitons, local fields, phonons or spin–orbit coupling", "program": "dft", "known_error": "In our tests on three crystals of molecules or rare-gas atoms the refractive index was 6 to 9% too high, partly because their relaxed cells are denser than the measured ones."}, "notes": ["Local fields, which are strong in a molecule or a molecular ion, would lower the index most along its bonds, and can halve the birefringence.", "The onsets rest on HSE06's gap, which is too narrow in such crystals, and leave out excitons, which lower a real edge and so take back much of that error, or reverse it. In our two tests, that gap lay 0.3 and 0.4 eV above the measured edge of absorption.", "Coordinates of k are in the reciprocal axes of the conventional cell."], "caution": "The crystal's structure or ground state is in some doubt; see the notes after the results.", "values": {"refractive_index_at_long_wavelengths": 3.02, "electronic_permittivity": 9.6, "refractive_index_at_589_nm": 1.6, "refractive_index_at_589_nm_by_polarisation": {"nearly perpendicular to the bc plane": 1.17, "along b": 1.18, "at 6° from c": 2.49}, "birefringence_at_long_wavelengths": 1.503, "birefringence_at_589_nm": 1.318, "abbe_number": null, "onset_of_direct_absorption_at_1_per_μm_eV": 1.19, "onset_above_band_gap_eV": 0.11, "onset_of_direct_absorption_at_10_per_μm_eV": 1.19, "direct_absorption_at_589_nm_per_μm": 30, "efficiency_of_an_ideal_solar_cell_0.5_μm_thick_by_direct_absorption_percent": 28.7}, "structure": {"cell": {"a": 7.311, "b": 3.926, "c": 17.3, "beta": 113.48}, "sites": [["C", "4e", 0.0186, 0.0674, 0.4238], ["C", "4e", 0.1464, 0.1037, 0.5777], ["C", "4e", 0.1738, 0.1777, 0.5008], ["N", "4e", 0.3329, 0.1627, 0.0021], ["Se", "4e", 0.481, 0.5432, 0.3962], ["S", "4e", 0.3307, 0.2499, 0.1701], ["Cl", "4e", 0.0389, 0.1537, 0.3302]], "relaxed_in": "r²SCAN+rVV10", "starting_structure": "a measured one from the Crystallography Open Database"}, "ground_state": {"method": "r²SCAN+rVV10", "program": "dft", "energy_above_hull_meV_per_atom": 294, "magnetic_order": "none"}, "notes_on_the_results": {"notes": ["Every transition is moved up by 0.38 eV, which makes the least direct gap 1.19 eV, as in HSE06. The band gap in HSE06 is 1.08 eV, and without phonons nothing is absorbed between the two.", "The transition across r²SCAN+rVV10's least direct gap, at a point near k = (0.3, 0.24, −0.29), is allowed: its Kane energy 2|p|²/m is 1.33 eV, as a mean over polarisations.", "Some polarisation reaches 1 per μm at 1.19 eV, and at 2.36 eV all of them do, a spread of 1.17 eV. The first polarisation lies nearly perpendicular to the bc plane and the last at 3° from a, 16° apart.", "Up to 8 eV, the mean ε₂, smoothed by 0.1 eV, has peaks of 23 at 1.3 eV, 2.8 at 4.3 eV, 14 at 5.2 eV and 4.5 at 6.5 eV.", "Light of 589 nm lies above the direct gap, so the index there is the real part of a complex one, which we haven't tested and which can change fast with the wavelength. The mean index doesn't rise from 656 nm to 486, where it is 1.88 and 1.34, so it has no Abbe number.", "The mean indices, the absorption, its onsets and the efficiency are from n and k averaged over the three principal polarisations, whose permittivities are the eigenvalues of the complex tensor. The electronic permittivity is the mean of those eigenvalues in the static limit, and so needn't be the mean index squared. At 589 nm the three polarisations have indices of 1.18, 1.23 and 2.39, and coefficients 4πk/λ of 18, 67 and 4.2 per μm. The principal polarisations aren't all linear here, so their indices differ from those of linear ones, which give the birefringence. The onsets that are given for single polarisations are for linear ones, which needn't be these. Where the polarisations differ much, a real film or powder can be far from their mean, depending on its grains' size and orientation. For the second polarisation, ε₁ is negative, and a flat face would reflect 67% of the light, so the coefficient says how fast light dies away inside the crystal, and not how much of a beam is absorbed. Strong transitions at lower photon energies push at least one polarisation's ε₁ near or below zero there. Local fields and those transitions' lifetimes would move and weaken that resonance, so the values at this wavelength are only rough.", "Sunlight (AM1.5G) offers 44.7 mA/cm² above the band gap of 1.08 eV, of which a film 500 nm thick on a mirror, with no reflection at its front, absorbs 40.0 by direct transitions. With only the radiative loss of a perfect absorber with that gap, a film's efficiency would be 28.7%.", "The remaining notes are on the crystal's structure and ground state.", "In our tests on crystals of molecules, so narrow a gap in r²SCAN+rVV10 was typically 25 to 40% narrower than HSE06's, which may itself be too narrow."]}, "run_times": {"this_property": ["HSE06 single point with band energies (28 atoms, 32 k-points, bands at 5 k-points): 42 s on 32 vCPUs (Intel Xeon).", "r²SCAN+rVV10 single point with independent-particle optics (28 atoms, 80 k-points, 40-point k-mesh for the optics, 185 bands, k·p interpolation between the k-points): 42 s on 16 vCPUs (Intel Xeon).", "r²SCAN+rVV10 single point with independent-particle optics (28 atoms, 80 k-points, 1 k-point for the optics, 38 empty bands): 36 s on 16 vCPUs (Intel Xeon).", "Together these used 43 vCPU-minutes."]}}